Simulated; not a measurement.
{"material": "amorphous As₄₈Te₅₂", "nominal_atomic_percent": {"As": 48.0, "Te": 52.0}, "how_its_cells_were_made": "A learned potential (a NEP) cooled 6 melts of about 100 atoms (starting temperature 1200 K) at 0.7 K/ps, under 0.3 GPa, and another, PET-MAD, annealed them. VASP, in r²SCAN+rVV10 without spin, then relaxed each glass's atoms and volume at 0 K. The melts were cooled under a load, which was chosen to bring six trial glasses near their measured densities. So fast a quench leaves more disorder than a real glass has, and the composition may really crystallise or unmix.", "cell": "Number 5 of 6. One cell's values scatter about the glass's.", "atoms_in_the_cell": {"As": 48, "Te": 52}, "structure": {"method": "A learned potential's quench, last relaxed in r²SCAN+rVV10 by our DFT code.", "cubic_cell_side_angstrom": 14.74, "positions_angstrom": {"As": [[9.8, 7.57, 7.9], [1.61, 14.7, 7.59], [8.04, 4.73, 6.85], [6.61, 0.46, 12.26], [11.34, 1.49, 6.48], [9.18, 10.3, 12.66], [12.53, 14.15, 5.83], [13.2, 4.4, 14.23], [6.62, 7.86, 6.05], [2.88, 5.25, 11.06], [8.6, 5.67, 3.34], [0.05, 2.85, 11.43], [3.4, 12.57, 3.84], [3.87, 6.56, 5.56], [11.22, 9.68, 11.39], [10.37, 5.6, 6.51], [6.82, 11.49, 1.86], [0.41, 10.88, 8.12], [5.93, 8.38, 14.19], [5.0, 9.77, 8.65], [13.12, 11.0, 12.18], [11.06, 5.54, 0.05], [2.19, 0.67, 1.88], [2.83, 8.8, 5.8], [8.56, 4.86, 11.28], [5.24, 13.19, 11.61], [6.55, 5.44, 12.57], [6.04, 7.77, 11.77], [12.07, 8.51, 8.14], [8.35, 0.65, 1.21], [9.4, 2.76, 0.26], [9.09, 13.51, 4.26], [9.23, 8.36, 14.24], [13.38, 6.4, 8.58], [11.66, 1.46, 2.87], [3.64, 13.36, 1.47], [6.27, 7.62, 8.52], [12.68, 14.01, 3.31], [12.95, 4.54, 11.75], [11.66, 7.95, 14.7], [13.6, 10.3, 2.27], [8.19, 8.79, 10.91], [13.97, 6.63, 2.83], [3.43, 0.96, 9.09], [1.98, 4.98, 5.55], [7.23, 11.86, 4.32], [12.52, 8.88, 5.71], [5.09, 9.88, 6.1]], "Te": [[3.42, 2.85, 4.99], [8.13, 13.83, 13.91], [10.48, 12.45, 6.24], [4.38, 10.52, 14.12], [9.0, 0.31, 7.42], [1.82, 3.84, 13.19], [3.04, 14.31, 12.44], [5.22, 2.05, 13.89], [4.86, 2.22, 7.21], [4.88, 5.36, 2.05], [8.28, 2.75, 8.6], [7.17, 10.92, 9.55], [10.27, 13.7, 10.33], [11.33, 4.7, 8.78], [2.57, 12.23, 7.48], [0.55, 6.11, 14.37], [5.4, 13.95, 9.09], [10.71, 12.43, 2.52], [8.65, 9.65, 1.97], [5.82, 1.14, 1.72], [14.09, 2.41, 5.63], [11.75, 8.4, 2.59], [0.81, 8.6, 1.98], [4.67, 10.06, 2.3], [7.9, 3.43, 4.58], [14.37, 14.17, 9.24], [12.2, 13.45, 12.36], [10.26, 6.63, 12.07], [12.52, 11.42, 0.01], [1.72, 5.13, 2.95], [0.26, 14.38, 0.41], [14.02, 6.84, 11.11], [13.98, 2.71, 2.84], [1.73, 8.57, 8.2], [7.49, 5.29, 0.96], [5.55, 13.82, 4.82], [14.11, 6.82, 5.43], [1.52, 11.92, 0.7], [11.61, 1.33, 0.25], [4.42, 5.82, 8.05], [12.87, 1.73, 8.71], [9.36, 2.58, 12.34], [8.86, 9.27, 6.1], [1.48, 12.08, 11.68], [1.34, 3.9, 9.37], [3.06, 9.88, 11.56], [11.1, 11.24, 9.27], [3.89, 6.73, 14.57], [11.05, 4.86, 2.73], [1.58, 14.46, 4.25], [5.13, 3.89, 10.91], [14.21, 10.88, 5.66]]}}, "density": {"method": "The volume that VASP's r²SCAN+rVV10 gave after the learned potential's quench.", "known_error": "It was about 4% under the measured density in 32 chalcogenide glasses and films.", "g_per_cm3": 5.31}, "thermal_conductivity": {"method": "Calculated by the harmonic theory of Allen and Feldman, in r²SCAN+rVV10 without spin, by our plane-wave PAW DFT code. That relaxed the cell's atoms again at its volume, to 0.003 eV/Å, and found its force constants by perturbation theory, at 300 eV and Γ. They were interpolated to 4×4×4 wavevectors. The long-ranged forces of the Born charges are left out in this cell, where the filled and empty levels at that k-point, which may be a defect's, lie within 0.5 eV, and the levels there are smeared by 0.05 eV. A mode's diffusivity sums its couplings to the others by the heat flux, and we gave that sum's delta function a Gaussian's standard deviation of 0.31 meV, which is four spacings of the lower half of the modes. The modes have Bose–Einstein statistics, and the structure is frozen at every temperature. Anharmonicity, the long free paths of sound waves, any electrons' heat and a film's interfaces are left out.", "known_error": "It usually reads low, and it failed its check on changes. For about 35 chalcogenide glasses and films at room temperature, it gave a median of about 0.75 of the measured value, and 0.6 to 1.15 for eight in ten. Most bulk selenides read about 0.7, as did Ge₂Sb₂Te₅, the best-measured film, while one laboratory's films and two Te-rich glasses mostly read high. It followed the changes among bulk Ge–Ga–Se glasses, but among like tellurides it did worse than assuming none. Other temperatures are unchecked, and many such glasses soften or crystallise below 600 K.", "cautions": ["Some of these results are doubtful; see the notes after them."], "at_300_k_w_per_m_k": 0.134, "along_x_y_and_z_at_300_k_w_per_m_k": [0.151, 0.118, 0.134], "by_temperature_w_per_m_k": {"100 K": 0.125, "150 K": 0.131, "200 K": 0.133, "250 K": 0.134, "300 K": 0.134, "400 K": 0.135, "500 K": 0.135, "600 K": 0.135}, "notes_on_the_results": {"cautions": ["In this cell, some interpolated modes away from Γ are imaginary, and are left out."]}}, "run_times": ["r²SCAN+rVV10 relaxation, perturbation theory and Allen–Feldman sums in our DFT code (100 atoms): 2,120 s on 16 vCPUs (AMD EPYC)."]}